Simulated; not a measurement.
{"material": "amorphous SiO₂/largely crystalline HfO₂ with an oxide layer of 75% Sn and 25% Sc", "family": "dipole layers between amorphous silica and largely crystalline hafnia", "design": {"dopant": "Sc", "codopant": "Sn", "share": 75}, "added_cations_1e14_per_cm2": {"Sc": 1.81, "Sn": 5.44}, "method": "Learned potentials made this structure. NEP89 quenched the two films, and PET-MAD relaxed them, and then, with every mass set to 25 u, melted the middle of the stack at 5000 K, held it at 3200 K for 4.5 ps, cooled it to 1400 K in 9 ps and then to 100 K, and relaxed it. r²SCAN at 500 eV (PAW, Γ point, dipole correction) then relaxed it for up to 12 steps, towards 0.12 eV/Å. Atoms tagged 0 stayed where the potentials put them, and those tagged 2 moved as one body. The undoped stacks' and crystalline oxides' values were calculated beforehand in the DFT code, with the same PAW files. A threshold shift is the vacuum step of a blank, which is the same stack with a layer of HfO₂, less this stack's.", "check_against_measurements": "This method missed its check: for six elements, differences between mean shifts were 0.32 V off, where 0.25 was allowed and predicting no change gives 0.44. That supports a large change's direction, and not its size. The other quantities are unchecked. Measured with Sc alone, in other stacks: −0.05 V for a whole film of its oxide, with fixed charge taken out (Adachi et al., ECS Transactions 11(4), 157, 2007). No measured shift was compared for Sn.", "limits": "There is no silicon channel, gate metal or fixed charge, and the layer was put at the interface by hand. The potentials have no explicit long-range electrostatics. PET-MAD's energies favour large dipoles more than r²SCAN's do, so it probably exaggerates differences between layers. The slab's free faces can set its gap. The melt's height is fixed by an assumed volume for each oxide, which the added thickness mostly repeats.", "note": "This is one small glass. Its step scatters from glass to glass by 0.6 to 1.2 V, depending on the layer, so only the mean of many is a prediction. A state's shares are as the DFT code divides it among the atoms, and another division would give other shares.", "zero_of_the_shifts": "The blank only adds HfO₂ to HfO₂, which should shift nothing, yet its vacuum step lies 0.26 ± 0.05 V from that of the stack with no layer, for an unknown cause. So the zero of these shifts is unsure by about that much, and those from the blank were mostly more negative than the measured ones. This layer's mean shift is negative from the blank and positive from the stack with no layer, so the calculation doesn't show which way it moves a threshold.", "threshold_shift_of_all_cells_V": {"mean": -0.063, "standard_error": 0.071, "cells": 120, "mean_from_the_stack_with_no_layer": 0.221}, "r2SCAN": {"vacuum_step_hafnia_less_silica_eV": -1.885, "slab_gap_eV": 3.197, "highest_filled_state_shares": {"O": 0.94, "Si": 0.03, "Hf": 0.0, "Sc": 0.01, "Sn": 0.02}, "lowest_empty_state_shares": {"O": 0.57, "Si": 0.01, "Hf": 0.11, "Sc": 0.02, "Sn": 0.3}, "threshold_shift_V": 0.655, "largest_force_left_eV_per_angstrom": 0.093, "dopants": {"Sc": {"effective_coordination_number": 4.6, "oxygen_bond_angstrom": 2.082, "share_of_its_oxygens_on_Si": 0.42, "share_of_its_oxygens_on_Hf": 0.33}, "Sn": {"effective_coordination_number": 5.23, "oxygen_bond_angstrom": 2.048, "share_of_its_oxygens_on_Si": 0.12, "share_of_its_oxygens_on_Hf": 0.72}}, "Si_O_Si_bridges": 45, "oxygens_on_one_Si": 6, "O_O_bonds": 0}, "structure_from_the_learned_potentials": {"cell_angstrom": [10.5, 10.5, 29.0], "elements": "O Si O O Si Si O O O O O Si O Si O Si O O Si O O O O Si Si O Si O Si O Si O O O Si Si O O Si O O O Si O Si O Si Si Si O O O Si Si O O O Si O O O O O O O Si O O O O O O O O O Hf Hf O O O O O O O O Hf O O O O O O O Hf O O O O O O Hf Hf O O O O Hf O Hf Hf O O O Hf Hf O O O O Hf O O O Hf O Hf O O O Hf Hf Hf O Hf O Hf O Hf Hf Hf Hf O O Hf O Sc Sn O Sn O Sc Sn Sn Sn O O O Sn O O O O O O O O O", "tags": "10000011001001100010110110111100101010111001000100110000111000100000101021221112222212211222121221111221111112211112122111212222222222111122111111111111111111111111111", "positions_angstrom": [[8.364, 9.463, 9.523], [5.124, 1.172, 6.136], [5.323, 3.706, 8.474], [8.865, 1.651, 5.838], [7.66, 2.62, 6.357], [10.136, 1.412, 6.809], [7.667, 0.963, 12.2], [3.56, 0.606, 10.274], [8.237, 4.099, 6.105], [4.528, 6.225, 8.48], [3.977, 6.745, 15.079], [8.641, 9.618, 7.965], [7.549, 8.554, 5.114], [3.374, 1.137, 11.805], [2.879, 2.686, 11.877], [0.167, 6.698, 8.5], [8.772, 8.165, 7.263], [3.753, 8.69, 8.941], [2.837, 9.984, 9.345], [9.89, 0.076, 7.687], [9.63, 4.238, 10.111], [4.901, 1.117, 12.413], [0.75, 8.021, 7.703], [10.291, 5.412, 11.052], [1.142, 9.591, 11.853], [2.434, 0.303, 7.999], [7.179, 8.785, 10.428], [7.959, 8.221, 11.675], [2.208, 3.694, 10.795], [3.321, 4.386, 9.878], [5.025, 7.752, 8.524], [9.002, 6.321, 5.295], [6.194, 1.935, 10.227], [10.246, 2.674, 7.837], [9.263, 1.1, 11.878], [6.013, 2.256, 8.67], [9.944, 1.908, 13.113], [3.163, 4.462, 7.076], [10.221, 2.84, 9.491], [1.26, 4.837, 11.476], [6.087, 9.9, 10.852], [3.552, 1.296, 5.755], [1.809, 5.321, 6.774], [2.252, 0.149, 12.488], [9.44, 5.14, 6.323], [1.423, 5.681, 8.327], [2.34, 0.419, 6.389], [9.818, 2.158, 14.726], [8.935, 7.883, 5.655], [7.305, 10.165, 7.241], [1.588, 9.453, 10.273], [8.419, 1.534, 15.296], [4.047, 4.688, 8.468], [1.264, 8.144, 6.154], [5.156, 1.198, 7.773], [0.493, 4.634, 6.054], [6.279, 7.768, 9.55], [6.207, 0.879, 11.458], [9.462, 1.703, 10.385], [9.471, 5.82, 7.801], [0.996, 1.225, 5.984], [10.416, 8.448, 5.251], [9.44, 5.827, 12.4], [2.024, 6.709, 5.908], [6.22, 2.295, 5.645], [6.49, 9.203, 6.193], [7.465, 2.416, 7.962], [5.609, 8.139, 7.048], [10.359, 6.764, 10.096], [2.268, 9.375, 5.867], [1.288, 2.746, 9.86], [5.518, 10.246, 5.458], [4.483, 5.054, 23.836], [3.157, 8.587, 19.919], [6.967, 10.302, 22.069], [8.442, 3.303, 23.456], [6.834, 5.178, 18.248], [0.418, 8.39, 19.908], [10.452, 6.117, 18.047], [1.717, 3.3, 22.07], [4.485, 8.552, 23.833], [6.964, 3.304, 22.073], [9.689, 3.311, 21.868], [4.485, 1.553, 23.833], [9.354, 6.25, 15.409], [5.852, 5.054, 22.363], [4.442, 10.305, 21.876], [8.389, 4.869, 19.706], [0.425, 5.058, 20.262], [1.717, 6.8, 22.072], [2.043, 1.548, 23.883], [9.737, 1.555, 23.822], [8.965, 9.082, 14.844], [0.604, 5.05, 22.355], [8.341, 1.548, 19.469], [7.297, 8.554, 23.884], [2.042, 5.047, 23.885], [0.448, 0.047, 18.124], [2.672, 6.735, 18.203], [5.652, 3.555, 17.997], [2.429, 6.981, 16.209], [0.607, 8.549, 22.353], [4.438, 6.805, 21.878], [7.004, 3.686, 14.104], [3.204, 5.073, 20.015], [2.826, 0.32, 18.729], [4.213, 6.838, 19.783], [3.064, 1.2, 16.191], [1.79, 9.014, 18.446], [0.607, 1.549, 22.352], [7.298, 1.552, 23.883], [8.239, 3.946, 17.163], [0.769, 8.194, 16.649], [9.483, 10.449, 19.586], [4.495, 3.405, 19.637], [2.043, 8.551, 23.884], [0.305, 1.594, 20.269], [6.966, 6.802, 22.073], [1.72, 10.3, 22.067], [1.711, 4.903, 18.671], [8.465, 9.744, 17.623], [5.222, 1.588, 20.208], [9.736, 5.055, 23.829], [1.641, 1.644, 17.471], [9.737, 8.551, 23.824], [8.443, 6.801, 23.457], [4.437, 3.308, 21.878], [9.69, 6.804, 21.868], [7.295, 5.052, 23.886], [3.188, 3.299, 23.462], [8.443, 10.301, 23.454], [5.854, 1.552, 22.362], [9.693, 10.303, 21.868], [3.189, 10.299, 23.459], [8.378, 8.666, 19.976], [6.903, 8.534, 18.571], [5.654, 8.57, 20.268], [9.508, 6.727, 19.761], [3.189, 6.799, 23.462], [5.855, 8.553, 22.361], [4.422, 10.267, 19.783], [5.583, 6.894, 18.312], [5.696, 5.074, 20.163], [9.292, 7.908, 16.555], [7.098, 8.237, 16.439], [9.318, 8.125, 12.982], [9.49, 3.154, 19.79], [6.437, 5.437, 16.19], [5.892, 7.152, 15.233], [9.724, 3.826, 14.745], [6.747, 3.12, 15.974], [4.449, 10.345, 16.273], [10.049, 4.653, 16.588], [8.236, 5.161, 13.943], [8.195, 6.924, 18.157], [5.47, 9.95, 18.064], [1.575, 5.103, 16.423], [7.482, 10.25, 15.68], [5.563, 9.317, 14.909], [0.841, 8.254, 12.686], [10.057, 10.168, 11.931], [7.216, 6.857, 13.776], [2.777, 3.105, 18.498], [6.046, 1.139, 16.061], [0.5, 1.869, 15.764], [0.245, 3.361, 18.096], [3.195, 8.839, 16.816]]}, "structure_after_r2SCAN": {"cell_angstrom": [10.5, 10.5, 29.0], "elements": "O Si O O Si Si O O O O O Si O Si O Si O O Si O O O O Si Si O Si O Si O Si O O O Si Si O O Si O O O Si O Si O Si Si Si O O O Si Si O O O Si O O O O O O O Si O O O O O O O O O Hf Hf O O O O O O O O Hf O O O O O O O Hf O O O O O O Hf Hf O O O O Hf O Hf Hf O O O Hf Hf O O O O Hf O O O Hf O Hf O O O Hf Hf Hf O Hf O Hf O Hf Hf Hf Hf O O Hf O Sc Sn O Sn O Sc Sn Sn Sn O O O Sn O O O O O O O O O", "tags": "10000011001001100010110110111100101010111001000100110000111000100000101021221112222212211222121221111221111112211112122111212222222222111122111111111111111111111111111", "positions_angstrom": [[8.339, 9.54, 9.512], [5.124, 1.172, 6.136], [5.323, 3.706, 8.474], [8.865, 1.651, 5.838], [7.66, 2.62, 6.357], [10.136, 1.412, 6.809], [7.742, 0.917, 12.189], [3.614, 0.608, 10.261], [8.237, 4.099, 6.105], [4.528, 6.225, 8.48], [4.278, 6.808, 14.72], [8.641, 9.618, 7.965], [7.549, 8.554, 5.114], [3.435, 1.128, 11.794], [2.94, 2.673, 11.872], [0.167, 6.698, 8.5], [8.772, 8.165, 7.263], [3.753, 8.69, 8.941], [2.869, 9.997, 9.332], [9.89, 0.076, 7.687], [9.678, 4.222, 10.068], [4.957, 1.104, 12.42], [0.75, 8.021, 7.703], [10.346, 5.381, 11.002], [1.216, 9.582, 11.822], [2.434, 0.303, 7.999], [7.192, 8.779, 10.388], [8.069, 8.163, 11.522], [2.232, 3.651, 10.79], [3.32, 4.36, 9.864], [5.025, 7.752, 8.524], [9.002, 6.321, 5.295], [6.224, 1.896, 10.22], [10.246, 2.674, 7.837], [9.324, 1.053, 11.771], [6.013, 2.256, 8.67], [10.102, 1.931, 12.891], [3.163, 4.462, 7.076], [10.243, 2.813, 9.472], [1.3, 4.806, 11.463], [6.109, 9.856, 10.913], [3.552, 1.296, 5.755], [1.809, 5.321, 6.774], [2.32, 0.133, 12.475], [9.44, 5.14, 6.323], [1.423, 5.681, 8.327], [2.34, 0.419, 6.389], [10.084, 2.257, 14.48], [8.935, 7.883, 5.655], [7.305, 10.165, 7.241], [1.63, 9.459, 10.246], [8.732, 1.626, 15.148], [4.047, 4.688, 8.468], [1.264, 8.144, 6.154], [5.156, 1.198, 7.773], [0.493, 4.634, 6.054], [6.287, 7.766, 9.526], [6.262, 0.854, 11.461], [9.428, 1.667, 10.282], [9.471, 5.82, 7.801], [0.996, 1.225, 5.984], [10.416, 8.448, 5.251], [9.502, 5.806, 12.318], [2.024, 6.709, 5.908], [6.22, 2.295, 5.645], [6.49, 9.203, 6.193], [7.465, 2.416, 7.962], [5.609, 8.139, 7.048], [10.4, 6.764, 10.095], [2.268, 9.375, 5.867], [1.298, 2.683, 9.889], [5.518, 10.246, 5.458], [4.868, 5.191, 23.435], [3.513, 8.702, 19.502], [7.353, 10.44, 21.667], [8.828, 3.441, 23.054], [7.222, 5.308, 17.888], [0.783, 8.512, 19.511], [10.809, 6.25, 17.668], [2.103, 3.437, 21.668], [4.87, 8.689, 23.431], [7.35, 3.442, 21.672], [10.075, 3.449, 21.467], [4.871, 1.69, 23.432], [9.644, 6.382, 15.094], [6.238, 5.191, 21.962], [4.828, 10.442, 21.474], [8.768, 5.001, 19.349], [0.811, 5.203, 19.871], [2.103, 6.937, 21.67], [2.428, 1.685, 23.482], [10.123, 1.692, 23.42], [9.241, 9.195, 14.544], [0.989, 5.188, 21.953], [8.699, 1.682, 19.122], [7.682, 8.692, 23.483], [2.427, 5.185, 23.483], [0.791, 0.158, 17.737], [3.04, 6.843, 17.769], [6.013, 3.692, 17.607], [2.696, 7.078, 15.786], [0.992, 8.686, 21.951], [4.824, 6.943, 21.476], [7.197, 3.644, 13.864], [3.574, 5.21, 19.623], [3.168, 0.436, 18.336], [4.57, 6.966, 19.375], [3.38, 1.324, 15.818], [2.142, 9.13, 18.038], [0.993, 1.687, 21.95], [7.683, 1.69, 23.482], [8.596, 4.075, 16.849], [1.088, 8.321, 16.285], [9.836, 10.572, 19.196], [4.857, 3.536, 19.248], [2.428, 8.688, 23.482], [0.694, 1.737, 19.853], [7.352, 6.94, 21.672], [2.105, 10.438, 21.665], [2.084, 5.034, 18.279], [8.785, 9.885, 17.287], [5.573, 1.717, 19.795], [10.121, 5.193, 23.428], [1.982, 1.774, 17.123], [10.123, 8.689, 23.423], [8.829, 6.939, 23.055], [4.823, 3.446, 21.477], [10.076, 6.941, 21.466], [7.681, 5.19, 23.485], [3.573, 3.436, 23.061], [8.829, 10.439, 23.052], [6.24, 1.69, 21.96], [10.079, 10.441, 21.466], [3.575, 10.436, 23.058], [8.738, 8.799, 19.619], [7.244, 8.669, 18.215], [6.002, 8.702, 19.879], [9.882, 6.873, 19.388], [3.575, 6.936, 23.061], [6.241, 8.691, 21.96], [4.758, 10.399, 19.39], [5.93, 7.013, 17.898], [6.071, 5.205, 19.762], [9.627, 8.043, 16.215], [7.398, 8.374, 16.12], [9.429, 7.998, 12.801], [9.855, 3.283, 19.403], [6.879, 5.582, 15.795], [6.137, 7.321, 14.953], [9.947, 3.914, 14.465], [7.066, 3.105, 15.74], [4.73, 10.45, 15.884], [10.401, 4.777, 16.232], [8.299, 5.217, 13.885], [8.539, 7.062, 17.814], [5.772, 10.044, 17.675], [1.907, 5.192, 16.033], [7.775, 10.342, 15.362], [5.842, 9.417, 14.546], [0.98, 8.235, 12.649], [10.13, 10.134, 11.835], [7.444, 6.956, 13.541], [3.152, 3.238, 18.11], [6.331, 1.205, 15.725], [0.829, 2.004, 15.44], [0.604, 3.497, 17.729], [3.505, 8.943, 16.398]]}, "run_times": ["melt and quench of 2 cells with the learned potential PET-MAD, 64 runs (167 atoms): 2,119 to 5,516 s each on 4 vCPUs (AMD EPYC, Intel Xeon).", "r²SCAN relaxation, 127 runs (167 atoms): 116 to 1,240 s each on 16 vCPUs (AMD EPYC, Intel Xeon).", "HSE06 single point, 4 runs (167 atoms): 439 to 842 s each on 16 vCPUs (AMD EPYC, Intel Xeon)."]}